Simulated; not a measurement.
{"material": "amorphous Zr₅₁Si₂₈Ti₁₆P₅", "nominal_atomic_percent": {"P": 5.0, "Si": 28.0, "Ti": 16.0, "Zr": 51.0}, "how_its_cells_were_made": "The learned potential PET-MAD-S 1.6 cooled 6 melts of about 100 atoms (starting temperature 2500 to 2900 K) at 27 to 32 K/ps, with its pressure corrected to DFT's, to 45% of their starting temperature, and then to 300 K in a few ps. VASP, in r²SCAN at one k-point, without spin, then relaxed each glass's atoms and volume at 0 K. So fast a quench leaves more disorder than a real glass has, and the composition may really crystallise or unmix.", "cells": 6, "density": {"method": "The volume that VASP's r²SCAN gave after the learned potential's quench.", "known_error": "Against 31 measured amorphous metals it was 3% high on average, and its root-mean-square error in a change was 9%.", "g_per_cm3": 5.55}, "resistivity": {"method": "Calculated by the Kubo–Greenwood formula, in r²SCAN without spin, by our plane-wave PAW DFT code, at 500 eV on a shifted 3×3×3 mesh. The formula's delta function is broadened to a half-width of 0.1 eV at 1/e of its height. The cells' conductivities are averaged over the axes and then over the cells. The structure is VASP's relaxed one, with no thermal motion, so the temperature enters only by the Fermi function. Spin–orbit coupling, localisation beyond the cell, and a real sample's impurities, voids and surfaces are left out.", "known_error": "It narrowly missed our bar on 93 measured amorphous metals with under 40% of Mn, Fe and Co. It was about 10% low on average, and the root-mean-square error of the logarithm was 26% (32% among films), against 53% for one constant. By a split made afterwards, the 71 that are based on transition metals give 21% against 28%, with 83% of clearly different pairs in the right order, where our bar is 85%. All ten that measure over 300 µΩ cm came out at 0.4 to 0.7 of that. Only one of the 93 held nitrogen, and none was a boride or phosphide of an early transition metal.", "numerical_tests": "In tests on other cells, a 4×4×4 mesh moved seven resistivities by −2 to +7%. In PBEsol, 200 atoms moved three glasses' by about 1%, and raised a better conductor's by 19%. Our own sum on VASP's matrix elements agreed within 3% in three cells, in r²SCAN and PBEsol.", "cautions": ["Some of these results are doubtful; see the notes after them."], "at_300_k_microohm_cm": 208.0, "its_standard_error_over_the_cells": 4.0, "by_cell_microohm_cm": {"1": 214.0, "2": 222.0, "3": 217.0, "4": 202.0, "5": 194.0, "6": 201.0}, "at_other_broadenings_microohm_cm": {"0.05 eV": 218.0, "0.2 eV": 200.0, "0.4 eV": 193.0}, "notes_on_the_results": {"cautions": ["In cells 1, 2 and 3, the program found no broadening at which the conductivity is level at 300 K.", "The ten checked alloys that were calculated at over 200 µΩ cm came out at 0.5 to 1.4 of their measured values, and mostly too low."]}}, "thermal_conductivity": {"method": "The electrons' part is from the same Kubo–Greenwood sums, in r²SCAN without spin, by our plane-wave PAW DFT code. The vibrations' part is by the harmonic theory of Allen and Feldman, in r²SCAN without spin, by our plane-wave PAW DFT code. That relaxed the atoms of cells 1 and 2 again, and found the force constants by perturbation theory, at 500 eV and Γ with the levels smeared by 0.2 eV. They were interpolated to 4×4×4 wavevectors, and the theory's delta function was given a standard deviation of 0.6 meV. The structure is frozen at every temperature. Anharmonicity and the long free paths of sound waves are left out.", "known_error": "It failed our check on 17 totals from laboratories, with a root-mean-square error of the logarithm of 44%, against 42% for a guess from one resistivity for all. Without one paper's three Fe–Sn films, whose values are indirect, those are 27 and 39%. By a split made afterwards, the seven non-magnetic ones, all bulk glasses of Zr or Pd, give 9 and 15%, but are too few to judge by. The electrons' part has the resistivity's error. In five non-magnetic glasses the vibrations' part was 0.4 to 0.8 of what the measured total leaves after the Wiedemann–Franz law. Only room temperature was compared.", "total_at_300_k_w_per_m_k": 4.06, "electrons_part_at_300_k_w_per_m_k": 3.55, "their_lorenz_number_v2_per_k2": 2.46e-08, "vibrations_part_at_300_k_w_per_m_k": 0.51, "total_by_temperature_w_per_m_k": {"100 K": 1.57, "150 K": 2.23, "200 K": 2.85, "250 K": 3.46, "300 K": 4.06, "400 K": 5.28, "500 K": 6.52, "600 K": 7.76}}, "thermopower": {"method": "The same Kubo–Greenwood sums, in r²SCAN without spin, by our plane-wave PAW DFT code.", "known_error": "It isn't converged in the mesh or the broadening, and halving or doubling that flipped its sign in about a third of 270 alloys. In three papers' nine glasses, eight of them based on Ca or Ga, its sign was right, and its root-mean-square error was 4 µV/K, against 6 for guessing zero. It didn't follow their changes with composition.", "at_300_k_microvolt_per_k": 1.8, "its_standard_error_over_the_cells": 0.4, "at_other_broadenings_microvolt_per_k": {"0.05 eV": 1.9, "0.2 eV": 1.0}}, "density_of_states": {"method": "Our sums over the same levels, in r²SCAN without spin, by our plane-wave PAW DFT code, each broadened by exp(−x²/s²) with s = 0.15 eV, and counting both spins.", "known_error": "It wasn't checked against measurements. A measured Sommerfeld coefficient is larger than the bare one, by the electrons' coupling to vibrations and spins.", "at_the_fermi_level_per_ev_and_atom": 0.78, "bare_sommerfeld_coefficient_mj_per_k2_and_mole_of_atoms": 1.8, "by_depth_below_the_fermi_level_per_ev_and_atom": {"0.5 eV": 0.94, "1 eV": 0.98, "1.5 eV": 0.76, "2 eV": 0.64, "2.5 eV": 0.73, "3 eV": 0.61, "3.5 eV": 0.51, "4 eV": 0.46, "4.5 eV": 0.42, "5 eV": 0.33, "5.5 eV": 0.0, "6 eV": 0.0, "6.5 eV": 0.01, "7 eV": 0.11, "7.5 eV": 0.14, "8 eV": 0.35}}, "thermodynamics": {"method": "Our harmonic sums over the modes of cells 1 and 2, in r²SCAN without spin, by our plane-wave PAW DFT code, at constant volume and with no part for electrons or spins.", "known_error": "They weren't checked against measurements. They leave out anharmonicity, expansion, the glass transition and the configurational entropy.", "heat_capacity_j_per_g_k": {"100 K": 0.212, "150 K": 0.284, "200 K": 0.322, "250 K": 0.344, "300 K": 0.358, "400 K": 0.372, "500 K": 0.379, "600 K": 0.383}, "vibrational_entropy_at_300_k_j_per_k_and_mole_of_atoms": 29.7, "zero_point_energy_mev_per_atom": 38.0}, "run_times": ["r²SCAN ground state and Kubo–Greenwood sums in our DFT code, 6 runs (99 to 101 atoms): 197 to 244 s each on 16 vCPUs (AMD EPYC).", "r²SCAN relaxation, perturbation theory and Allen–Feldman sums in our DFT code, 2 runs (99 to 101 atoms): 674 to 2,643 s each on 16 vCPUs (AMD EPYC)."]}